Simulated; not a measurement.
{"formula": "Zr2TiGa2", "space_group": "Immm", "property": "magnetic ordering temperature, exchange couplings and magnons", "method": {"name": "r²SCAN linear response, with a classical Monte Carlo", "program": "The DFT code and UppASD 6.0.2"}, "notes": ["The spins are turned slightly, with all the electrons free to relax, and the energy is mapped on E = −Σ J e·e over pairs of unit vectors, so a positive J favours parallel spins.", "The Curie–Weiss temperature is much rougher than an ordering temperature, and can have the wrong sign where couplings compete.", "A coupling's neighbours are the number of such pairs that an atom of its first site has, on average."], "caution": "Some of these results are doubtful; see the notes after them.", "structure": {"cell": {"a": 3.896, "b": 5.849, "c": 8.367}, "sites": [["Zr", "4i", 0, 0, 0.2892], ["Ti", "2b", 0, 0.5, 0.5], ["Ga", "4g", 0, 0.2887, 0]], "relaxed_in": "r²SCAN", "starting_structure": "a calculated one from the Alexandria database"}, "values": {"neel_temperature_K": 174, "mean_field_temperature_K": 256, "curie_weiss_temperature_K": 221, "model_keeps_the_order": true, "magnon_bandwidth_meV": 367, "fastest_magnon_speed_km_per_s": null, "slowest_magnon_speed_km_per_s": null, "mean_spins_with_what_they_induce_μB": {"Zr": 0.5, "Ti": 0.99}, "chief_couplings": [{"pair": "Zr–Ti", "distance_Å": 3.11, "neighbours": 2, "spins": "parallel", "J_meV": 15.2}, {"pair": "Zr–Ti", "distance_Å": 3.42, "neighbours": 2, "spins": "opposed", "J_meV": -7.8}, {"pair": "Zr–Ti", "distance_Å": 5.18, "neighbours": 4, "spins": "opposed", "J_meV": 1.1}, {"pair": "Zr–Zr", "distance_Å": 3.53, "neighbours": 1, "spins": "parallel", "J_meV": 0.47}, {"pair": "Zr–Zr", "distance_Å": 3.57, "neighbours": 4, "spins": "opposed", "J_meV": -4.6}, {"pair": "Zr–Zr", "distance_Å": 3.9, "neighbours": 2, "spins": "parallel", "J_meV": -1.3}, {"pair": "Zr–Zr", "distance_Å": 4.84, "neighbours": 1, "spins": "parallel", "J_meV": 3.8}, {"pair": "Zr–Zr", "distance_Å": 5.46, "neighbours": 8, "spins": "opposed", "J_meV": 0.9}, {"pair": "Ti–Ti", "distance_Å": 3.9, "neighbours": 2, "spins": "parallel", "J_meV": -3.3}, {"pair": "Ti–Ti", "distance_Å": 5.46, "neighbours": 8, "spins": "opposed", "J_meV": 2.7}]}, "ground_state": {"method": "r²SCAN", "program": "dft", "energy_above_hull_meV_per_atom": 68, "magnetic_order": "antiferromagnetic", "kind_of_order_is_decided_in_this_method": false}, "notes_on_the_results": {"notes": ["In this calculation it is a metal.", "All of one atom's couplings add up to: Zr +64.3, Ti +69.6 meV. In such a sum each counts as positive where it favours this order. The model fades them out between 12 and 24 Å, and each sum is of the faded ones, though the chief couplings are given whole. In the model, parallel spins lie 10 meV per spin above this order, with the structure held.", "In the model this order is stable against every small turn, so no spiral, canting or other order lies lower.", "Moments this small change their size as they turn, which the model leaves out, so the temperatures may be wrong by a factor of two or more. Couplings that oppose this order cancel 38% of those that favour it. The Monte Carlo's figure is sensitive to errors in that share.", "The magnons are from linear spin-wave theory without anisotropy. The higher magnons would be broadened by the electrons' spin flips. The model holds these small moments at a fixed size, so its magnons may be far off.", "The response is on a k-mesh of 500 points, with a smearing of 0.1 eV.", "A metal's distant couplings converge slowly. In our test on 142 metals of up to 16 atoms, by the force theorem, a k-mesh 1.5 times as fine, with the couplings faded out by 36 Å, changed the mean-field temperature by a median 1%. It changed those stiffnesses and magnon speeds that we would give as values by a median 3%, and one in ten by over 14%, and it reversed the order's stability against small turns in 9 of the metals.", "The state that began with all its spins parallel has moments of quite other sizes, and lies 1.2 meV per spin above this order in r²SCAN, which is far less than in the model. The long magnons' speed rests on that energy, so the model's, 8.1 to 23 km/s, isn't given as a value.", "The remaining notes are on the crystal's structure and ground state.", "Another structure of this formula, one from Alexandria in space group P4/mbm, lies 64 meV per atom below the crystal.", "The magnetic order is undecided, since the lowest states are too close to rank with confidence. Only some starts reach its moments, and DFT often gives such a metal moments that the real one lacks, so this one's may not be real."]}, "run_times": {"this_property": ["r²SCAN single point (10 atoms, 90 k-points, spin-polarised, light settings): 8 s on 4 vCPUs (AMD EPYC).", "r²SCAN single point with exchange couplings (10 atoms, 500 k-points, spin-polarised): 16 min on 16 vCPUs (Intel Xeon).", "UppASD, classical Heisenberg Monte Carlo temperature scan with the model's ground state and spin waves (6 spins and 5,504 couplings per cell, supercells of some thousands of spins): 5.7 min on 4 vCPUs (AMD EPYC).", "Together these used 4.6 vCPU-hours."]}}